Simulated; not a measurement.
{"formula": "ScSe2", "space_group": "C2/m", "property": "Raman spectrum", "method": {"name": "harmonic modes at Γ, from force constants, Born charges and Raman tensors by perturbation theory in r²SCAN, with Placzek's formula for a powder's areas at 532 nm and 300 K, off resonance", "program": "The DFT code, with our own scripts for the modes, their symmetries and their areas", "known_error": "In our tests on 40 insulators, half of 110 measured Raman lines were met within 1.4%, and nine in ten within 7%; the line of largest area was the one that is measured strongest in 8 of 10 crystals (whose spectra we took from memory), and no efficiency was set against a measured one."}, "notes": ["Strongest means of largest area. Widths aren't calculated, and a narrow line may stand taller.", "Only a few kinds of bond are examined in naming a mode's motion, so it may also stretch others."], "caution": "Some of these results are doubtful; see the notes after them.", "values": {"lines_allowed_by_symmetry": 9, "strongest_line_cm-1": 275, "strongest_line_percent_of_area": 29, "strongest_line_efficiency_1e-9_per_cm_per_sr": 5700, "total_efficiency_1e-9_per_cm_per_sr": 20000, "lines": [{"frequency_cm-1": 63, "symmetry": "Bg", "area_percent_of_strongest": 93, "kinetic_energy_and_motion": "Se 80%, Sc 20%; turns Se₂ groups"}, {"frequency_cm-1": 79, "symmetry": "Ag", "area_percent_of_strongest": 17, "kinetic_energy_and_motion": "Se 84%, Sc 16%"}, {"frequency_cm-1": 118, "symmetry": "Ag", "area_percent_of_strongest": 37, "kinetic_energy_and_motion": "Sc 52%, Se 48%"}, {"frequency_cm-1": 129, "symmetry": "Bg", "area_percent_of_strongest": 7, "kinetic_energy_and_motion": "Se 99%"}, {"frequency_cm-1": 155, "symmetry": "Ag", "area_percent_of_strongest": 35, "kinetic_energy_and_motion": "Se 93%"}, {"frequency_cm-1": 186, "symmetry": "Bg", "area_percent_of_strongest": 19, "kinetic_energy_and_motion": "Sc 79%, Se 21%; stretches Sc–Se"}, {"frequency_cm-1": 219, "symmetry": "Ag", "area_percent_of_strongest": 17, "kinetic_energy_and_motion": "Se 60%, Sc 40%; stretches Sc–Se"}, {"frequency_cm-1": 253, "symmetry": "Ag", "area_percent_of_strongest": 19, "kinetic_energy_and_motion": "Sc 70%, Se 30%; stretches Sc–Se"}, {"frequency_cm-1": 275, "symmetry": "Ag", "area_percent_of_strongest": 100, "kinetic_energy_and_motion": "Se 84%, Sc 16%; stretches Se–Se"}], "optical_modes_by_where_symmetry_allows_them": {"Raman": "6Ag + 3Bg", "infrared": "2Au + 4Bu"}, "mean_electronic_permittivity": 8.92}, "structure": {"cell": {"a": 14.258, "b": 3.891, "c": 5.368, "beta": 99.61}, "sites": [["Sc", "4i", 0.1761, 0, 0.2168], ["Se", "4i", 0.1872, 0, 0.7228], ["Se", "4i", 0.459, 0, 0.7884]], "relaxed_in": "r²SCAN", "starting_structure": "a calculated one from the Alexandria database"}, "ground_state": {"method": "r²SCAN", "program": "dft", "energy_above_hull_meV_per_atom": 58, "magnetic_order": "none"}, "notes_on_the_results": {"notes": ["The line at 63 cm⁻¹ is 93% as strong as the strongest, so a small error could make them change places.", "In the vibration at 275 cm⁻¹, with the largest move of an atom taken as 0.1 Å, the first-order changes of length include +0.20 Å for Se–Se (2.38 Å long) and −0.08 to +0.04 Å for Sc–Se (2.68 to 2.73 Å long, and changing most at 2.73).", "For the three strongest lines, the sites with at least 15% of the kinetic energy are: Se2 (83%) and Sc (16%) in the Ag line at 275 cm⁻¹; Se2 (58%), Se1 (21%) and Sc (20%) in the Bg line at 63 cm⁻¹; Sc (52%) and Se1 (47%) in the Ag line at 118 cm⁻¹. An element's sites are numbered in the structure's order.", "With a least direct gap of only 1.06 eV in r²SCAN, the Raman strengths are rough, and in our test a gap of 1.2 eV gave ZnO the wrong strongest line. They grow fast as a gap narrows, so any error in the gap shows in them, and a laser of 2.33 eV that is near the real gap, or above it, gives other strengths, by resonance.", "A separate calculation of its harmonic spectrum, by frozen waves, found no imaginary mode at its own wavevectors.", "The remaining notes are on the crystal's structure and ground state.", "In r²SCAN, a gap as narrow as this crystal's is often half the real one, or less."]}, "run_times": {"this_property": ["r²SCAN DFPT Γ-point phonons, permittivity and Born charges with their ground state (6 atoms, 162 k-points, further k-points of its own for the field's response): 33 s on 16 vCPUs (AMD EPYC).", "r²SCAN DFPT Raman tensors and χ⁽²⁾ with their ground state (6 atoms, 180 k-points, 1,296-point k-mesh for the density and further k-points of its own for the field's response): 3.6 min on 16 vCPUs (AMD EPYC).", "Together these used 66 vCPU-minutes."]}}